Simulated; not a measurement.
{"material": "amorphous HfO₂", "defect": "Re in place of Hf", "method": "These results are calculated by density functional theory, in the hybrid HSE06 unless a key names another functional. The film is modelled by 6 periodic cells, with no surface, which were chosen from 12 for a low energy and a wide gap. First the learned potential PET-MAD-S 1.6 quenched them from the melt at about 70 K/ps, with springs to keep hot anions from pairing. r²SCAN then aged each by keeping whichever of over 100 local disturbances lowered it, and r²SCAN+rVV10 relaxed it to zero stress. Plain r²SCAN then relaxed its atoms once more. Each site is a random Hf atom of a cell. The film only relaxes about the defect, and isn't melted or annealed with it, so an impurity that was there during growth may be bonded otherwise. Our plane-wave PAW DFT code relaxed each charge at fixed volume and spin, first in r²SCAN (500 eV) from distorted starts and from the neighbouring charges' structures, and then in HSE06 (450 eV) from the best of those, at Γ. Spin–orbit coupling and zero-point motion are left out. Charged cells have Kumagai and Oba's correction, and vertical levels that of Gake et al., both in our own code, with the film's dielectric constants from perturbation theory in r²SCAN, at Γ in one to three of its cells.", "known_error": "In our tests, mostly on vacancies, H and main-group guests in oxides and nitrides, a site's thermodynamic level in HSE06 moved by 0.05 eV in VASP at the same structures (root mean square), by 0.2 in a cell four times as large, and by 0.2 with 60% more starts, which moved a mean of six sites by 0.1. Most hardly moved, and a few by 1 eV or more. Those starts moved HSE06's vertical levels by 0.4 eV, and formation energies in both HSE06 and r²SCAN by 0.2, apart from two sites in Si₃N₄. Where we compared them, HSE06's gaps of such cells lay from about 1.5 eV under measured ones (SiO₂ and AlN) to about 1 over (Nb₂O₅), so whether a level near an edge is in a real film's gap isn't settled.", "check_against_measurements": "In HSE06, eleven vertical levels in amorphous oxides were 0.9 eV from measured absorption, photoemission and detrapping energies (root mean square), which misses our bar of 0.6, though an absorption also has the attraction that these leave out. The error in a change was 1.2 eV, against 2.1 for predicting none. HSE06's thermodynamic levels in two silicate glasses failed against redox potentials in melts: under 80% of pairs were in order, and changes were worse than predicting none. A melt compensates each charge and these cells don't, and the errors follow the defect's charge, by about 1 eV for each unit.", "definitions": "A level is the Fermi level at which two relaxed charges are equal in energy, whatever barrier lies between them. A vertical level keeps the atoms of its first charge, and has no attraction between electron and hole. Each method's edges are its own highest filled and lowest empty levels of the same cell with nothing added. They can be tail states, and they and the film's own traps can lie on the miscoordinated atoms that a fast quench leaves. U is the level at which a charge gains an electron less that at which it loses one. It is given only at sites where every carrier is on or beside the defect, and the spin on the Re changes in both steps with no bond between anions made or broken, so its mean needn't be the difference of the mean levels. A carrier counts as spread if under about half of it lies in a sphere of 15 atoms' volume. So small a cell can't hold a shallow, hydrogen-like state. A state with no unpaired electron is spin-restricted. Each method has its own state of each charge, which is the lowest that it found, except that one with a spread carrier has to be 0.7 eV lower to count, and one with a carrier trapped elsewhere 0.5 eV. Charges that weren't tried can be lower, as the film itself can trap further carriers. A bond is any contact within 0.45 Å of the covalent radii's sum that no third atom bridges at over 80°. Formation energies have the Fermi level at the method's own valence edge, and exchange atoms with hcp Re and hcp Hf. They leave out what the glass itself gained, where undoing the defect shows a gain. If the Re held all the change, its formal valence would be the charge plus 4. An atom's spin or share is that in its Voronoi cell.", "charges_tried": ["+3", "+2", "+1", "0", "−1"], "site": "4 of 6", "place_angstrom": [6.2, 4.93, 4.94], "bonds_of_the_Hf_that_was_there_in_r2scan": "O at 2.06, O at 2.14, O at 2.15, O at 2.17, O at 2.20, O at 2.21, O at 2.22 Å", "the_host_cells_atoms_by_number_of_bonds_in_r2scan": {"Hf": {"5": 1, "6": 12, "7": 23}, "O": {"2": 1, "3": 48, "4": 23}}, "structure_before_relaxing_made_from_the_r2scan_host": {"lattice_angstrom": [[10.731, 0.354, -0.204], [0.352, 11.184, -0.263], [-0.196, -0.263, 11.079]], "positions_angstrom": {"Hf1": [8.15, 4.39, 10.36], "Hf2": [6.52, 8.17, 0.96], "Hf3": [5.05, 9.75, 4.28], "Hf4": [5.68, 4.62, 1.51], "Hf5": [9.13, 2.59, 6.93], "Hf6": [9.93, 0.0, 9.22], "Hf7": [9.82, 0.9, 3.98], "Hf8": [9.76, 9.43, 1.29], "Hf9": [4.0, 7.22, 2.78], "Hf10": [4.37, 0.43, 7.4], "Hf11": [1.1, 4.89, 3.71], "Hf12": [6.21, 9.71, 9.57], "Hf13": [2.88, 9.16, 7.96], "Hf14": [6.88, 1.65, 9.15], "Hf15": [8.8, 4.62, 2.67], "Hf16": [0.75, 5.02, 8.54], "Hf17": [2.84, 2.95, 1.49], "Hf18": [4.22, 3.53, 9.6], "Hf19": [8.93, 1.56, 1.19], "Hf20": [5.09, 0.73, 1.25], "Hf21": [7.72, 10.66, 6.11], "Hf22": [0.79, 6.07, 0.69], "Hf23": [3.02, 6.62, 5.92], "Hf24": [1.5, 8.84, 3.81], "Hf25": [3.48, 6.77, 10.52], "Hf26": [1.32, 0.41, 6.57], "Hf27": [8.81, 7.66, 9.38], "Hf28": [3.44, 3.35, 5.3], "Hf29": [8.58, 8.11, 4.08], "Hf30": [6.67, 1.88, 3.67], "Hf31": [9.03, 5.56, 6.01], "Hf32": [1.25, 0.03, 1.23], "Hf33": [10.7, 8.42, 6.75], "Hf34": [1.67, 1.64, 9.66], "Hf35": [5.88, 6.75, 8.15], "O36": [5.63, 9.95, 0.49], "O37": [5.1, 6.67, 1.01], "O38": [7.47, 6.11, 9.5], "O39": [10.81, 1.42, 2.28], "O40": [2.19, 3.48, 8.79], "O41": [7.95, 0.95, 5.09], "O42": [9.07, 11.05, 2.36], "O43": [10.54, 1.93, 5.62], "O44": [8.76, 2.49, 3.21], "O45": [7.03, 6.04, 6.59], "O46": [2.13, 6.72, 3.82], "O47": [0.91, 9.97, 7.49], "O48": [4.83, 2.74, 2.04], "O49": [7.5, 5.55, 1.09], "O50": [7.88, 6.13, 4.14], "O51": [3.53, 10.28, 5.97], "O52": [2.49, 0.38, 8.3], "O53": [5.38, 7.78, 9.98], "O54": [5.5, 0.1, 5.78], "O55": [1.67, 4.58, 1.75], "O56": [1.22, 2.21, 0.44], "O57": [6.34, -0.13, 8.14], "O58": [2.55, 7.16, 1.2], "O59": [5.06, 2.26, 8.2], "O60": [8.18, 8.28, 2.1], "O61": [4.12, 7.58, 7.42], "O62": [6.98, 1.55, 1.65], "O63": [10.22, 4.3, 7.11], "O64": [2.44, 3.2, 3.6], "O65": [2.91, 1.73, 6.24], "O66": [9.73, 9.28, 8.5], "O67": [1.78, 5.71, 10.11], "O68": [10.23, 11.03, 0.0], "O69": [3.05, 0.75, 1.72], "O70": [9.72, 6.76, 7.74], "O71": [7.91, 3.78, 5.74], "O72": [10.1, 5.19, 10.02], "O73": [3.5, 1.85, 10.62], "O74": [8.49, 0.78, 7.7], "O75": [9.36, 9.54, 5.64], "O76": [4.84, 5.41, 3.28], "O77": [4.58, 10.01, 8.48], "O78": [1.73, 8.3, 5.84], "O79": [1.09, 10.66, 4.57], "O80": [3.34, 9.27, 3.18], "O81": [6.86, 3.97, 3.11], "O82": [3.91, 4.5, 0.41], "O83": [5.89, 0.49, 10.49], "O84": [5.64, 8.46, 2.71], "O85": [1.08, 9.51, 1.84], "O86": [5.39, 2.95, 4.89], "O87": [10.1, 4.61, 4.29], "O88": [6.19, 3.38, 10.49], "O89": [7.15, 8.39, 8.21], "O90": [10.33, 7.99, -0.09], "O91": [2.65, 8.36, 9.71], "O92": [4.42, 7.64, 4.81], "O93": [6.98, 9.12, 4.89], "O94": [10.78, 1.75, 8.21], "O95": [1.06, -0.29, 10.27], "O96": [4.49, 5.06, 6.08], "O97": [8.91, 12.51, 9.95], "O98": [8.02, 9.16, -0.31], "O99": [4.52, 5.47, 9.13], "O100": [-0.42, 8.39, 3.39], "O101": [1.52, 6.6, 7.56], "O102": [5.43, 0.21, 3.24], "O103": [2.0, 4.79, 5.6], "O104": [8.94, 3.34, 11.97], "O105": [10.29, 6.02, 2.15], "O106": [8.04, 3.32, 8.59], "O107": [10.03, 7.14, 5.25], "Re108": [6.2, 4.93, 4.94]}}, "gap_in_hse06_ev": 5.55, "gap_in_r2scan_ev": 4.42, "levels": [{"charges": "+3/+2", "above_valence_edge_in_hse06_ev": 1.3, "below_conduction_edge_in_hse06_ev": 4.25, "above_valence_edge_in_r2scan_ev": 0.76}, {"charges": "+2/+1", "above_valence_edge_in_hse06_ev": 1.65, "below_conduction_edge_in_hse06_ev": 3.9, "above_valence_edge_in_r2scan_ev": 1.1}, {"charges": "+1/0", "above_valence_edge_in_hse06_ev": 3.18, "below_conduction_edge_in_hse06_ev": 2.37, "above_valence_edge_in_r2scan_ev": 2.56}, {"charges": "0/−1", "above_valence_edge_in_hse06_ev": 3.24, "below_conduction_edge_in_hse06_ev": 2.31, "above_valence_edge_in_r2scan_ev": 2.59}], "vertical_levels": [{"from_charge": "+3", "to_charge": "+2", "above_valence_edge_in_hse06_ev": 2.29, "below_conduction_edge_in_hse06_ev": 3.26}, {"from_charge": "+2", "to_charge": "+3", "above_valence_edge_in_hse06_ev": 0.32, "below_conduction_edge_in_hse06_ev": 5.23}, {"from_charge": "+2", "to_charge": "+1", "above_valence_edge_in_hse06_ev": 2.67, "below_conduction_edge_in_hse06_ev": 2.88}, {"from_charge": "+1", "to_charge": "+2", "above_valence_edge_in_hse06_ev": 0.6, "below_conduction_edge_in_hse06_ev": 4.95}, {"from_charge": "+1", "to_charge": "0", "above_valence_edge_in_hse06_ev": 4.07, "below_conduction_edge_in_hse06_ev": 1.48}, {"from_charge": "0", "to_charge": "+1", "above_valence_edge_in_hse06_ev": 2.27, "below_conduction_edge_in_hse06_ev": 3.28}, {"from_charge": "0", "to_charge": "−1", "above_valence_edge_in_hse06_ev": 4.81, "below_conduction_edge_in_hse06_ev": 0.74}, {"from_charge": "−1", "to_charge": "0", "above_valence_edge_in_hse06_ev": 1.4, "below_conduction_edge_in_hse06_ev": 4.15}], "u_by_charge_in_hse06_ev": {"+2": 0.35, "+1": 1.53, "0": 0.06}, "states_in_hse06": [{"charge": "+3", "unpaired_electrons": 0, "lowest_of_the_charges_tried_at_fermi_levels": "below 1.30 eV", "formation_energy_in_r2scan_ev": 4.22, "correction_included_in_hse06_ev": 0.46, "bonds_of_the_added_Re": "O at 1.84, O at 1.85, O at 1.89, O at 1.92, O at 1.98, O at 2.07, O at 2.10 Å", "other_minima": [{"uncorrected_energy_over_this_in_hse06_ev": 0.53, "unpaired_electrons": 2, "carriers": "some trapped elsewhere in the film"}], "unpaired_electrons_tried_in_either_method": [0, 2], "starts": {"HSE06": 2, "r²SCAN": 11}, "largest_force_ev_per_angstrom": 0.027, "relaxed_positions_of_atoms_that_moved_over_0.15_angstrom": {"Hf4": [5.78, 4.5, 1.37], "Hf5": [9.3, 2.49, 7.07], "Hf13": [2.73, 9.29, 8.51], "Hf23": [2.93, 6.85, 6.02], "Hf24": [1.47, 8.76, 3.65], "Hf25": [3.52, 6.63, 10.66], "Hf26": [1.5, 0.18, 6.37], "O37": [5.16, 6.58, 1.15], "O43": [10.62, 1.75, 5.7], "O45": [6.93, 6.06, 6.37], "O51": [3.62, 10.31, 5.84], "O55": [1.55, 4.46, 1.75], "O56": [1.22, 2.05, 0.41], "O58": [2.58, 7.0, 1.33], "O61": [3.99, 7.67, 7.6], "O71": [7.73, 3.88, 5.62], "O76": [5.2, 5.53, 3.61], "O77": [4.5, 10.1, 8.63], "O78": [1.57, 8.3, 5.68], "O79": [1.16, 10.61, 4.36], "O85": [1.06, 9.4, 1.72], "O86": [5.49, 3.11, 4.89], "O91": [2.68, 8.33, 10.13], "O94": [10.62, 1.84, 8.45], "O95": [1.17, -0.45, 10.18], "O96": [4.8, 5.05, 6.06], "O101": [1.44, 6.76, 7.64], "O103": [2.18, 4.88, 5.7]}}, {"charge": "+2", "unpaired_electrons": 1, "carriers": "on or beside the defect", "lowest_of_the_charges_tried_at_fermi_levels": "above 1.30 eV and below 1.65 eV", "formation_energy_in_r2scan_ev": 4.99, "correction_included_in_hse06_ev": 0.16, "bonds_of_the_added_Re": "O at 1.86, O at 1.94, O at 1.99, O at 2.00, O at 2.04, O at 2.08, O at 2.08 Å", "atoms_with_most_spin": [{"atom": "Re108", "spin": 0.73}], "unpaired_electrons_tried_in_either_method": [1], "starts": {"HSE06": 1, "r²SCAN": 8}, "largest_force_ev_per_angstrom": 0.027, "relaxed_positions_of_atoms_that_moved_over_0.15_angstrom": {"Hf5": [9.27, 2.53, 7.03], "Hf13": [2.74, 9.3, 8.46], "Hf23": [2.95, 6.83, 6.01], "Hf24": [1.48, 8.75, 3.65], "Hf25": [3.51, 6.66, 10.64], "Hf26": [1.49, 0.22, 6.37], "O43": [10.6, 1.77, 5.68], "O55": [1.55, 4.46, 1.75], "O56": [1.22, 2.07, 0.4], "O58": [2.58, 7.01, 1.32], "O61": [3.99, 7.67, 7.59], "O76": [5.08, 5.44, 3.45], "O77": [4.5, 10.11, 8.61], "O78": [1.59, 8.28, 5.69], "O79": [1.15, 10.6, 4.38], "O81": [6.91, 3.97, 3.26], "O91": [2.67, 8.35, 10.1], "O94": [10.63, 1.85, 8.43], "O95": [1.17, -0.43, 10.16], "O96": [4.79, 5.07, 6.02], "O101": [1.45, 6.73, 7.63], "O103": [2.18, 4.88, 5.68], "Re108": [6.33, 4.83, 5.0]}}, {"charge": "+1", "unpaired_electrons": 2, "carriers": "on or beside the defect", "lowest_of_the_charges_tried_at_fermi_levels": "above 1.65 eV and below 3.18 eV", "formation_energy_in_r2scan_ev": 6.08, "correction_included_in_hse06_ev": 0.01, "bonds_of_the_added_Re": "O at 1.97, O at 2.00, O at 2.02, O at 2.05, O at 2.06, O at 2.11, O at 2.12 Å", "atoms_with_most_spin": [{"atom": "Re108", "spin": 1.5}], "unpaired_electrons_tried_in_either_method": [0, 2], "starts": {"HSE06": 1, "r²SCAN": 10}, "largest_force_ev_per_angstrom": 0.041, "relaxed_positions_of_atoms_that_moved_over_0.15_angstrom": {"O76": [4.96, 5.45, 3.38], "O96": [4.63, 5.08, 5.96]}}, {"charge": "0", "unpaired_electrons": 1, "carriers": "on or beside the defect", "lowest_of_the_charges_tried_at_fermi_levels": "above 3.18 eV and below 3.24 eV", "formation_energy_in_r2scan_ev": 8.64, "bonds_of_the_added_Re": "O at 2.00, O at 2.02, O at 2.09, O at 2.09, O at 2.10, O at 2.19, O at 2.27 Å", "atoms_with_most_spin": [{"atom": "Re108", "spin": 0.79}], "other_minima": [{"uncorrected_energy_over_this_in_hse06_ev": 0.16, "unpaired_electrons": 3}, {"uncorrected_energy_over_this_in_hse06_ev": 0.34, "unpaired_electrons": 1}], "unpaired_electrons_tried_in_either_method": [1, 3], "starts": {"HSE06": 3, "r²SCAN": 13}, "largest_force_ev_per_angstrom": 0.045, "relaxed_positions_of_atoms_that_moved_over_0.15_angstrom": {"Re108": [6.32, 4.81, 4.97]}}, {"charge": "−1", "unpaired_electrons": 4, "carriers": "on or beside the defect", "lowest_of_the_charges_tried_at_fermi_levels": "above 3.24 eV", "formation_energy_in_r2scan_ev": 11.24, "correction_included_in_hse06_ev": 0.15, "bonds_of_the_added_Re": "O at 1.97, O at 1.99, O at 2.00, O at 2.02 Å", "atoms_with_most_spin": [{"atom": "Re108", "spin": 3.12}, {"atom": "O96", "spin": 0.18, "from_the_added_atom_angstrom": 2.0, "bonds": "Re at 1.97, Hf at 2.13, Hf at 2.15 Å"}, {"atom": "O45", "spin": 0.16, "from_the_added_atom_angstrom": 2.0, "bonds": "Re at 2.00, Hf at 2.08, Hf at 2.18 Å"}, {"atom": "O71", "spin": 0.15, "from_the_added_atom_angstrom": 2.0, "bonds": "Re at 1.99, Hf at 2.05, Hf at 2.15 Å"}], "other_minima": [{"uncorrected_energy_over_this_in_hse06_ev": 0.26, "unpaired_electrons": 4}], "unpaired_electrons_tried_in_either_method": [0, 2, 4], "starts": {"HSE06": 2, "r²SCAN": 16}, "largest_force_ev_per_angstrom": 0.038, "relaxed_positions_of_atoms_that_moved_over_0.15_angstrom": {"Hf4": [5.56, 4.65, 1.68], "Hf5": [9.3, 2.6, 7.11], "O45": [7.13, 5.92, 6.79], "O50": [8.05, 6.16, 4.17], "O64": [2.29, 3.11, 3.54], "O71": [8.09, 3.65, 5.83], "O76": [4.35, 5.28, 3.13], "O86": [5.37, 2.76, 5.02], "O96": [4.38, 4.95, 6.18], "Re108": [6.24, 4.37, 5.89]}}]}